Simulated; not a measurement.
{"film": "amorphous In–Ga–Zn oxide (In:Ga:Zn = 1:2:1)", "defect": "one added H", "series": "Added H atoms in amorphous In–Ga–Zn oxide (In:Ga:Zn = 1:2:1), from site to site", "method": "Plane-wave PAW DFT in our DFT code, at the one k-point (¼, ¼, ¼) and at the film's own fixed lattice. r²SCAN found the structures, with the middle of a smooth cutoff at 330 eV in the searches and then at 540 eV. HSE06, DD-PBE0 and HISS are single points at those structures, at 510 eV. DD-PBE0 has 1/ε∞ = 0.287 of exact exchange, by the film's calculated ε∞, and HISS is a double range-separated hybrid. An even number of electrons was relaxed without spin, and then tested for a lower magnetic state in r²SCAN, but in the hybrids only at saddles with a narrow gap. \"HSE06, relaxed\" is no single point, but has each structure converged again in HSE06. At each charge DFT relaxed starting structures about the site, and for a full shell that stayed there a learned potential proposed more. The lowest form at the site was taken, which needn't be the lowest in the cell. Where hops were searched, it then settled, step by step, into any lower minimum that it reaches with its electrons kept, either over less than 0.2 eV or, if that minimum is no hop away, by a way no higher than its lowest hop. Values are for the settled form unless they say otherwise. H was searched throughout one sphere, of radius 3.5 Å about an O, so its forms lie at different places. At +1 it's a hydroxyl. At −1 it was searched as H⁻ on metal, and separately as a hydroxyl beside two electrons that metals trap within 4.2 Å of the H, and a level takes the lower of those in each method unless it says otherwise. That second search mostly began by drawing two metals together as the O between them made way. It had no learned potential, hops or settling, so how fast its form arises is unknown, and charge 0 wasn't started from it. A formation energy has the Fermi level at the conduction edge, counts O from ½O₂ and H from ½H₂ at rest, and has Kumagai and Oba's correction for a charge's images. A level (q/q′) is the Fermi level at which those charges tie. Levels are counted from the same method's conduction edge in the perfect cell, with its atoms at rest, so a negative one is in the gap and a positive one in the band. That edge is at Γ, from a 2×2×2 mesh. Electrons that spread over more than a quarter of the atoms are the band's, and give no value. Atoms' shares and charges, lengths and harmonic wavenumbers are r²SCAN's. A free energy adds the ideal gas and three modes for each atom that comes or goes, and no other change in the film's vibrations or edges. To see whether the glass itself had relaxed, each full shell's form was undone, with any missing O put back in the best of up to 25 holes. A form one hop away wasn't, and may include such a gain. It's the end of one of the lowest few hops, and others may end lower. In, Ga and Zn count as bonded to O within 2.65, 2.35 and 2.5 Å, and to H within 2.45, 2.2 and 2.25. A bond to O is broken or made if it passes that by 0.15 Å on both sides. Coordinates are in Å from the O, the vacant site, the H or the middle of two H.", "film's_making": "The film is modelled by 8 cubic, periodic and stoichiometric cells of 171 atoms, with no surface and no hydrogen of their own. A learned potential cooled each from a melt, at 10 K/ps from 1,900 to 700 K, at no pressure. r²SCAN relaxed the cells to zero pressure, though a cube keeps a shear stress of about 1 GPa, and aged them: it put a vacancy (neutral, and +2) or a proton at each O, or a hydride beside each metal atom, relaxed, undid that and relaxed again, and kept any form that was over 0.04 eV lower with no O–O or metal–metal bond. A wider search can still find lower ones. A sputtered or ALD film isn't made so, and its structure may differ.", "known_errors": "At 34 sites r²SCAN's search was repeated with twice the effort and another seed. Of their 60 forms, 49 kept their energy within 0.05 eV. Seven came out lower, by up to 0.4 eV (about 30% of r²SCAN's gap), and four higher, by up to 0.75. Forms in five compositions were relaxed again in cells eight times as large, in r²SCAN at the lower cutoff and with no new search. Some bare vacancies then gave their electrons to the band, and fell by 0.4 to 1.5 eV (30% of r²SCAN's gap or more), so the small cell can hold forms that a film wouldn't. They were all three neutral ones whose filled level lay within 0.3 eV of the conduction edge, three of 13 from there to 0.7, and seven of nine at +1 within 0.6, but none of 13 deeper forms. With electrons kept at the defect, 39 levels moved by 0.05 eV (root mean square; 4% of that gap), and 81 formation energies by 0.06, but 20 others, in which more than five atoms move over 0.5 Å, by 0.18 (15%). At the same structures, 16 r²SCAN levels differed in VASP by 0.04 eV, and 40 formation energies by 0.07 (root mean squares; 3 and 5% of the gap). From each method's conduction edge, 29 levels lay on average 0.57 eV higher in r²SCAN than in the RPA with G₀W₀'s edge, and 0.40 higher in HSE06 (19 and 14% of G₀W₀'s gap). DD-PBE0's and HISS's differed from the RPA's by 2 and 5% of it (root mean squares), though their gaps are 17% wider. Those tests were made before the hydroxyl was searched at −1. With about twice the starts its energy stayed within 0.05 eV at 17 of 24 sites, fell at six, by up to 0.3 eV (about 25% of r²SCAN's gap), and rose at one, by 0.4. A site then also starts from the whole cell's other minima, which lowered about one in eight, by a median of 0.3 eV and up to 1.2. Others may be missed by as much. In cells eight times as large, 20 forms with two electrons trapped beside one H were relaxed again too. Five of the nine whose filled level lay over r²SCAN's conduction edge or within 0.3 eV of it gave them to the band, but none of 11 deeper ones. With their electrons kept, their levels moved by 0.05 eV (root mean square; 3% of r²SCAN's gap). With the hydroxyl, 13 r²SCAN levels differed in VASP by 0.02 eV (2% of the gap), and 11 lay on average 0.57 eV over the RPA's, HSE06's 0.36 over, DD-PBE0's 0.04 under and HISS's 0.06 over (19, 12, 1 and 2% of G₀W₀'s gap). The correction for images puts its whole charge at the H, which by a model of two point charges lowers its level by about 0.02 eV.", "lab_check": "We found no measured thermodynamic level or formation energy of this defect in an amorphous film, so those and their trends with composition are unchecked. r²SCAN and HSE06 make H a shallow donor in crystalline ZnO, In₂O₃ and β-Ga₂O₃, as H or muonium is observed to be, while DD-PBE0 and HISS put its (+1/−1) level 0.3 eV under β-Ga₂O₃'s conduction edge. In dense amorphous InGaZnO₄ each method makes the lowest H⁺ stabler than the lowest H⁻ up to the conduction edge, in all eight cells, and in HSE06 no neutral atom was stable at any of 58 sites, as measured carriers and muons imply. A hydroxyl beside two trapped electrons, which was searched after that check, is stabler than the cell's lowest H⁺ at the edge in one of them in DD-PBE0 and HISS, and in none in r²SCAN or HSE06. With no bar set, H⁻'s filled level there (at the 50 or so sites where it stood out from the valence band) was on average 27% shallower in HSE06 than a measured state that grows with H but may be OH's, and 3 to 6% deeper in HISS and DD-PBE0. Five of hydrogen's harmonic wavenumbers in crystalline ZnO and In₂O₃ were 5.3% from measured ones in r²SCAN (root mean square, with the stretches' anharmonicity taken out), which just misses our bar of 5%. HSE06's gap of amorphous InGaZnO₄ is 21% under measured ones, and DD-PBE0's and HISS's are 8 to 9% over.", "cell": {"atoms": "In18 Ga36 Zn18 O99", "side_Å": 12.88, "film's_density_g/cm³": 5.66}, "site": "cell 2, site 80, an O that was chosen at random, apart from its cell's others", "cell's_gap_eV": {"r²SCAN": 1.57, "HSE06": 2.7, "DD-PBE0": 3.76, "HISS": 3.63, "HSE06, relaxed": 2.75}, "calculated_static_permittivity_in_the_correction": 12.2, "charges": [{"charge": "+1", "starting_structures": "63, of which 19 went to another place or bonding", "hydrogen_is": "a hydroxyl", "hydrogen": [{"nearest_O_Å": 0.978, "next_O_Å": 2.04, "between_those_O_Å": 2.95, "nearest_O's_metals": "Ga at 2.07 Å (5 O), In at 2.23 Å (6 O), In at 2.25 Å (5 O)", "Bader_charge_e": 0.61}], "from_the_chosen_site_Å": 3.92, "film's_change": {"furthest_move": "Zn by 0.95 Å", "move_over_0.5_Å": "2 Zn", "bonds_broken": "1 Ga–O and 2 Zn–O", "bonds_made": "1 Ga–O and 2 Zn–O"}, "atoms_within_3.5_Å_xyz": "H 0.00 0.00 0.00; O 0.71 -0.13 0.66; O -1.53 -0.61 -1.20; O 0.00 1.81 -1.65; Ga 0.02 -1.68 1.85; O -1.72 -1.16 1.62; O 1.19 -1.13 -2.09; In 2.33 -1.23 -0.39; O -0.46 2.27 1.43; Zn -2.30 0.68 1.34; In 0.99 1.18 2.47; Ga 0.09 2.94 -0.22; Ga 1.01 0.66 -2.70; Ga -1.85 1.08 -2.06; O 0.99 -2.76 0.75; Ga -0.62 -1.66 -2.46; O -2.51 1.71 -0.36; O 2.90 0.91 -0.96; O 1.16 -0.81 3.15", "H's_wavenumbers_cm⁻¹": [3509, 984, 774], "formation_energy_eV": {"r²SCAN": -0.92, "HSE06": -0.67, "DD-PBE0": -0.24, "HISS": -0.37, "HSE06, relaxed": -0.63}, "of_which_the_images'_correction_in_r²SCAN_eV": 0.1, "to_add_for_a_free_energy_eV": {"for its H, against 0.05 bar of H₂": {"100 °C": 0.44}}}, {"charge": "0", "searched_without": "any start from the hydroxyl beside trapped electrons, which with one electron may be a form too, and the lowest", "starting_structures": "2, of which 1 gave electrons to the conduction band", "hydrogen_is": "H on metal", "hydrogen": [{"nearest_O_Å": 2.109, "its_metals": "Zn at 1.78 Å (4 O), Ga at 2.19 Å (5 O)", "Bader_charge_e": -0.12}], "from_the_chosen_site_Å": 2.93, "film's_change": {"furthest_move": "O by 1.40 Å", "move_over_0.5_Å": "1 O", "bonds_broken": "1 Zn–O", "bonds_made": "1 In–O"}, "formation_energy_eV": {"r²SCAN": 1.97, "HSE06": 2.24, "DD-PBE0": 2.25, "HISS": 2.31}}, {"charge": "−1", "searched_as": "H⁻ on metal", "starting_structures": "45, of which 4 went to another place or bonding and 10 gave electrons to the conduction band", "hydrogen_is": "H on metal", "hydrogen": [{"nearest_O_Å": 2.53, "its_metals": "Zn at 1.59 Å (3 O), Ga at 1.79 Å (4 O)", "Bader_charge_e": -0.45}], "from_the_chosen_site_Å": 2.76, "film's_change": {"furthest_move": "O by 1.50 Å", "move_over_0.5_Å": "1 O and 1 Zn", "bonds_broken": "3 Zn–O", "bonds_made": "1 In–O and 1 Zn–O"}, "atoms_within_3.5_Å_xyz": "H 0.00 0.00 0.00; Zn 1.50 0.33 -0.40; Ga -1.39 0.79 -0.82; O -1.29 2.07 0.67; O -2.22 -0.58 1.09; O -1.75 -0.76 -1.70; O 2.14 -1.39 -1.02; O -0.36 1.91 -1.96; O 0.03 0.76 2.73; In -1.82 -2.47 -0.60; O 2.81 0.01 1.39; O 2.41 2.06 -0.17; Ga -1.58 -0.15 2.76; Ga 0.00 2.50 1.99; O 1.32 -2.22 2.04", "H's_wavenumbers_cm⁻¹": [1749, 995, 675], "highest_filled_Kohn–Sham_level_with_over_8%_on_H,_where_near_or_over_the_valence_edge_eV": {"r²SCAN": -1.22, "HSE06": -2.2, "DD-PBE0": -3.23, "HISS": -3.03, "HSE06, relaxed": -2.25}, "formation_energy_eV": {"r²SCAN": 1.04, "HSE06": 0.87, "DD-PBE0": 0.39, "HISS": 0.37, "HSE06, relaxed": 0.83}, "of_which_the_images'_correction_in_r²SCAN_eV": 0.11, "to_add_for_a_free_energy_eV": {"for its H, against 0.05 bar of H₂": {"100 °C": 0.33}}}, {"charge": "−1", "searched_as": "a hydroxyl beside two trapped electrons", "starting_structures": "96, of which 10 went to another place or bonding, 36 gave electrons to the conduction band and 1 trapped their charge elsewhere in the film", "hydrogen_is": "a hydroxyl", "hydrogen": [{"nearest_O_Å": 1.008, "next_O_Å": 1.55, "between_those_O_Å": 2.52, "nearest_O's_metals": "Ga at 1.95 Å (3 O), In at 2.14 Å (6 O)", "Bader_charge_e": 0.64}], "trapped_electrons": {"of_the_highest_filled_level": "Ga with 3 O has 25% (and gains 0.69 e), In with 5 O has 12% (and gains 0.32 e)", "closest_of_those_metals": "Ga–In at 2.60 Å, against 3.97 in the perfect film"}, "from_the_chosen_site_Å": 3.05, "film's_change": {"furthest_move": "Ga by 1.37 Å", "move_over_0.5_Å": "1 Ga, 3 O, 1 Zn and 1 In", "bonds_broken": "1 In–O, 2 Ga–O and 2 Zn–O", "bonds_made": "4 In–O"}, "atoms_within_3.5_Å_xyz": "H 0.00 0.00 0.00; O 0.42 -0.36 -0.84; O -1.04 0.25 1.12; Ga -0.29 0.84 -2.21; O 0.45 2.45 0.42; In -0.41 -2.33 -0.90; Ga -0.26 0.20 2.77; O -1.80 1.68 -1.41; Ga -2.72 -0.53 1.00; In -1.69 2.44 0.59; Zn 2.66 0.82 -1.26; O 1.37 1.05 2.69; O 1.24 1.97 -2.21; O -2.21 -2.33 0.28", "H's_wavenumbers_cm⁻¹": [2893, 1198, 970], "trapped_electrons'_Kohn–Sham_level_eV": {"r²SCAN": -0.06, "HSE06": -0.56, "DD-PBE0": -1.45, "HISS": -0.97, "HSE06, relaxed": -0.74}, "formation_energy_eV": {"r²SCAN": 0.67, "HSE06": 0.51, "DD-PBE0": 0.09, "HISS": 0.22, "HSE06, relaxed": 0.46}, "of_which_the_images'_correction_in_r²SCAN_eV": 0.07, "relaxed_at_+1,_in_r²SCAN_at_the_lower_cutoff": {"over_the_form_given_at_+1_eV": 0.55, "film's_furthest_atom_from_its_first_place_Å": 0.72}}], "level_(+1/−1)_from_the_conduction_edge_eV": {"r²SCAN": 0.79, "HSE06": 0.59, "DD-PBE0": 0.16, "HISS": 0.3, "HSE06, relaxed": 0.55}, "that_level_with_each_form_at_−1_eV": {"searched as H⁻ on metal": {"r²SCAN": 0.98, "HSE06": 0.77, "DD-PBE0": 0.31, "HISS": 0.37, "HSE06, relaxed": 0.73}, "searched as a hydroxyl beside two trapped electrons": {"r²SCAN": 0.79, "HSE06": 0.59, "DD-PBE0": 0.16, "HISS": 0.3, "HSE06, relaxed": 0.55}}, "stable_charge_at_the_conduction_edge,_before_any_hop": {"r²SCAN": "+1", "HSE06": "+1", "DD-PBE0": "+1", "HISS": "+1", "HSE06, relaxed": "+1"}, "those_methods_agree_on_it": true, "repeats": [{"method": "Exact exchange with RPA correlation in our DFT code, on r²SCAN's orbitals, with a screening cutoff of 200 eV and at the same k-point and structures. The program warns of so coarse a mesh, but in one InGaZnO₄ cell a 2×2×2 one moved a level and two barriers by under 0.01 eV (about 1% of a barrier). The gap and the edge are G₀W₀'s, on r²SCAN, with a 2×2×2 mesh and a screening cutoff of 100 eV, and the images' correction is r²SCAN's.", "cell's_gap_eV": 3.22, "level_(+1/−1)_with_the_first_form_at_−1,_from_the_conduction_edge_eV": 0.34}], "notes": ["At charge +1, it settled outside the places or the bonding that were searched, and the values are for where it went.", "At charge 0, in relaxed HSE06, the electrons lie in the conduction band, so there is no value.", "At charge 0, the program warns of gap_may_close in relaxed HSE06.", "At charge 0, relaxing in HSE06 led to another structure, with a move of 1.2 Å, so that has no value.", "In the second form at −1, in r²SCAN, the highest filled level lies over the conduction edge or within 0.3 eV of it, so in a larger cell the band may take its electrons.", "In the second form at −1, the film doesn't go back once the defect is undone, but in r²SCAN stays 0.15 eV over where it began."], "note_on_the_runs": "A run of rough relaxations has up to four, with the time of all and the steps of the longest.", "run_times": ["rough r²SCAN relaxations of a search, in our DFT code, 34 runs (171 to 172 atoms): 62 to 570 s each on 8 vCPUs (AMD EPYC).", "relaxations with a learned potential, and not DFT, 2 runs (172 atoms): 6 to 8 s each on one shared H100.", "r²SCAN relaxation and single point, in our DFT code, 7 runs (171 to 172 atoms): 152 to 476 s each on 8 vCPUs (AMD EPYC, Intel Xeon).", "single points in HSE06, DD-PBE0, HISS, with the search for lower states, in our DFT code, 4 runs (171 to 172 atoms): 52 to 102 s each on one H200.", "HSE06 relaxation and single point, in our DFT code, 4 runs (171 to 172 atoms): 22 to 73 s each on one H200.", "r²SCAN force constants by finite differences, in our DFT code, 3 runs (172 atoms): 269 to 516 s each on 8 vCPUs (AMD EPYC).", "the molecule H₂ in each method, in our DFT code (2 atoms): 43 s on one H200.", "rough r²SCAN relaxations of a search, in our DFT code, 26 runs (171 to 172 atoms): 178 to 4,216 s each on 4 vCPUs (AMD EPYC, Intel Xeon).", "single points in HSE06, DD-PBE0, HISS, with the search for lower states, in our DFT code (172 atoms): 42 s on one H100.", "HSE06 relaxation and single point, in our DFT code (172 atoms): 27 s on one H100.", "single point with r²SCAN, then GW, in our DFT code (171 atoms): 39 s on one H200.", "single point with r²SCAN, then the RPA, in our DFT code, 2 runs (172 atoms): 86 to 87 s each on one H200.", "r²SCAN relaxation and single point, in our DFT code (171 atoms): 14 s on one H200.", "single points in r²SCAN, HSE06, DD-PBE0, HISS, with the search for lower states, in our DFT code (171 atoms): 134 s on one H200.", "single points in HSE06, with the search for lower states, in our DFT code (171 atoms): 43 s on one H200."]}